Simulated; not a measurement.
{"formula": "Mn2TiSnO6", "space_group": "R3", "property": "electronic permittivity and Born charges", "method": {"name": "HSE06 perturbation theory, with the ions held, on the structure from r²SCAN+U (U = 1.7 eV on Mn and 1.4 eV on Ti), in its magnetic order", "program": "dft", "known_error": "In our tests of HSE06 on 15 magnetic insulators, beside four in which it gave no value or didn't finish, the electronic permittivity was typically 6% from the measured one, and no crystal's mean error was much over 10%, except in two compounds of Eu, whose values were 20 and 51% too high."}, "notes": ["The indices and the reflectance, at normal incidence, hold well below the gap and above the vibrations, and the polarisability is by Clausius and Mossotti's relation. A single permittivity is a mean over directions, and the single index and the reflectance follow from the mean electronic permittivity. The principal indices are listed lowest first, and the birefringence is their spread.", "Tensors have x along a and y in the plane of a and b, and a Born tensor is that of the atom at its site's listed position, with a row for each direction of the field. An element's sites are numbered in the structure's order.", "The structure's stability wasn't tested in HSE06.", "The values leave out spin–orbit coupling.", "The remaining notes are on the crystal's structure and ground state.", "In our tests on oxides of divalent Mn or Ni, the gap in r²SCAN with a U was mostly too narrow, by up to 1.8 eV.", "r²SCAN+U can choose the wrong magnetic order, or give one to a crystal that really has none."], "values": {"electronic_permittivity": 4.7, "refractive_index": 2.17, "principal_refractive_indices": [2.132, 2.185, 2.185], "birefringence": 0.053, "reflectance_below_the_gap": 0.136, "electronic_polarisability_Å3_per_formula_unit": 14.8, "electronic_permittivity_tensor": [[4.77, 0, 0], [0, 4.77, 0], [0, 0, 4.54]], "born_charges_e": [{"site": "Mn1", "mean": 2.41, "tensor": [[2.42, -0.15, 0], [0.15, 2.42, 0], [0, 0, 2.41]]}, {"site": "Mn2", "mean": 2.37, "tensor": [[2.57, 0.03, 0], [-0.03, 2.57, 0], [0, 0, 1.98]]}, {"site": "Ti", "mean": 5.66, "tensor": [[5.76, -0.42, 0], [0.42, 5.76, 0], [0, 0, 5.47]]}, {"site": "Sn", "mean": 4.73, "tensor": [[4.71, 0.59, 0], [-0.59, 4.71, 0], [0, 0, 4.78]]}, {"site": "O1", "mean": -2.59, "tensor": [[-2.69, 0.72, -0.64], [0.79, -2.71, 0.86], [-0.66, 0.91, -2.37]]}, {"site": "O2", "mean": -2.47, "tensor": [[-2.14, -0.22, 0.04], [-0.26, -2.76, -0.81], [0.07, -0.8, -2.51]]}]}, "structure": {"cell": {"a": 5.305, "c": 13.85}, "sites": [["Mn", "3a", 0, 0, 0], ["Mn", "3a", 0, 0, 0.4954], ["Ti", "3a", 0, 0, 0.219], ["Sn", "3a", 0, 0, 0.7173], ["O", "9b", 0.0514, 0.7131, 0.2862], ["O", "9b", 0.058, 0.3586, 0.7883]], "relaxed_in": "r²SCAN+U (U = 1.7 eV on Mn and 1.4 eV on Ti)", "starting_structure": "a calculated one from the Alexandria database"}, "ground_state": {"method": "r²SCAN+U", "program": "dft", "energy_above_hull_meV_per_atom": 39, "magnetic_order": "ferrimagnetic"}, "notes_on_the_results": {"notes": ["The remaining notes are on the crystal's structure and ground state.", "Its opposed Mn moments are equal, as in an antiferromagnet, and it counts as ferrimagnetic only because no symmetry relates their sites."]}, "run_times": {"this_property": ["HSE06 single point (10 atoms, 50 k-points, spin-polarised): 22 s on 16 vCPUs (Intel Xeon).", "HSE06 DFPT permittivity and Born charges with their ground state (10 atoms, 50 k-points, further k-points of its own for the field's response, spin-polarised): 2.4 min on 16 vCPUs (Intel Xeon).", "Together these used 45 vCPU-minutes."]}}